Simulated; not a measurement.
{"formula": "HgInF6", "space_group": "P-1", "property": "refractive index and optical absorption", "method": {"name": "r²SCAN by independent particles, moved to HSE06's gap, without excitons, local fields, phonons or spin–orbit coupling", "program": "dft", "known_error": "We have no test on magnets, and in our tests on 54 other crystals with direct gaps over 1.2 eV, it missed the refractive index measured below the gap by 3% on average."}, "notes": ["The onsets share the error of HSE06's gap. We have no test on such magnets, and in our tests on 44 magnetic insulators of 3d metals HSE06 missed the measured gap by 0.7 eV on average.", "The remaining notes are on the crystal's structure and ground state.", "r²SCAN can choose the wrong magnetic order, or give one to a crystal that really has none."], "caution": "Some of these results are doubtful; see the notes after them.", "values": {"refractive_index_at_long_wavelengths": 1.87, "electronic_permittivity": 3.5, "refractive_index_at_589_nm": 2.02, "refractive_index_at_589_nm_by_polarisation": {"at 53° from b": 1.32, "at 27° from a": 1.96, "at 22° from c": 2.6}, "birefringence_at_long_wavelengths": 0.392, "birefringence_at_589_nm": 1.276, "abbe_number": null, "onset_of_direct_absorption_at_1_per_μm_eV": 1.85, "onset_above_band_gap_eV": 0.11, "onset_of_direct_absorption_at_10_per_μm_eV": 1.89, "direct_absorption_at_589_nm_per_μm": 23, "efficiency_of_an_ideal_solar_cell_0.5_μm_thick_by_direct_absorption_percent": 23.9}, "structure": {"cell": {"a": 5.09, "b": 5.224, "c": 5.769, "alpha": 89.07, "beta": 65.05, "gamma": 61.58}, "sites": [["Hg", "1a", 0, 0, 0], ["In", "1g", 0, 0.5, 0.5], ["F", "2i", 0.146, 0.1068, 0.254], ["F", "2i", 0.1747, 0.2379, 0.7464], ["F", "2i", 0.4631, 0.4295, 0.2683]], "relaxed_in": "r²SCAN", "starting_structure": "a calculated one from the Alexandria database"}, "ground_state": {"method": "r²SCAN", "program": "dft", "energy_above_hull_meV_per_atom": 77, "magnetic_order": "antiferromagnetic"}, "notes_on_the_results": {"notes": ["Every transition is moved up by 1.13 eV, which makes the least direct gap 1.85 eV, as in HSE06. The band gap in HSE06 is 1.73 eV, and without phonons nothing is absorbed between the two.", "The transition across r²SCAN's least direct gap is weak: its Kane energy 2|p|²/m is 0.02 eV, as a mean over polarisations. No transition at that point up to 3.0 eV higher has a mean Kane energy of 1 eV. But absorption is strong just above that gap, so the transition across the least direct gap doesn't describe the edge.", "The polarisations' onsets lie close together: their spread, from where one reaches 1 per μm to where all do, is 0.01 eV.", "Up to 9 eV, the mean ε₂, smoothed by 0.1 eV, has peaks of 2.7 at 2.0 eV, 2.5 at 2.8 eV, 2.7 at 3.7 eV and 1.5 at 4.8 eV.", "Light of 589 nm lies above the direct gap, so the index there is the real part of a complex one, which we haven't tested and which can change fast with the wavelength. The mean index doesn't rise from 656 nm to 486, where it is 2.54 and 1.98, so it has no Abbe number.", "Sunlight (AM1.5G) offers 21.6 mA/cm² above the band gap of 1.73 eV, of which a film 500 nm thick on a mirror, with no reflection at its front, absorbs 18.2 by direct transitions. With only the radiative loss of a perfect absorber with that gap, a film's efficiency would be 23.9%. That is as uncertain as the absorption near the edge.", "The shift exceeds the gap that it corrects, so the strength of the absorption near the edge is uncertain. Where that absorption is strong, the index is uncertain too, even at long wavelengths. In a magnet one shift for all transitions is crude, and those within an ion's own shell, which colour many such crystals, are missing. If p, d or f levels of Hg form a band edge, spin–orbit coupling mixes them, which can brighten a weak or forbidden transition, though not one that parity forbids.", "The remaining notes are on the crystal's structure and ground state.", "At its size, the gap in r²SCAN is typically 20 to 40% too narrow, by our tests, and can be under half the real one."]}, "run_times": {"this_property": ["HSE06 single point with band energies (16 atoms, 32 k-points, bands at 5 k-points, spin-polarised): 66 s on 16 vCPUs (Intel Xeon).", "r²SCAN single point with independent-particle optics (16 atoms, 160 k-points, 80-point k-mesh for the optics, 126 bands, k·p interpolation between the k-points, spin-polarised): 65 s on 16 vCPUs (Intel Xeon).", "r²SCAN single point with independent-particle optics (16 atoms, 160 k-points, 1 k-point for the optics, 22 empty bands, spin-polarised): 38 s on 16 vCPUs (Intel Xeon).", "Together these used 45 vCPU-minutes."]}}